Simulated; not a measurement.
{"formula": "Cs2AcBiS4", "space_group": "P2/m", "property": "orbital make-up of the electronic states", "method": {"name": "r²SCAN+rVV10, with Löwdin's projections of the states", "program": "our DFT code", "known_error": "In our tests on 61 crystals, our DFT code and VASP agreed within 0.05 eV on a centre and 1 point on a share nine times in ten, but another choice of orbitals often changes a share by 10 to 60% of itself, and typically moves a centre by 0.1 eV, or by 0.3 for an early metal's d and 0.7 for a metal's p."}, "notes": ["Our DFT code projects the states on free atoms' orbitals, made orthogonal by Löwdin's method, and our own script averages over energy, so counts and shares are approximate.", "A shell's centre is the mean energy of the middle 80% of its filled states, over all its element's atoms, and its marks are the means around their 10% and 90% points. Its count includes its share of the bonds, so a formally empty shell has one too.", "Energies are from the valence-band top, and states are counted down to −12 eV, or −17 for Cs 5p, Bi 6s, Bi 6p, Ac 6d and S 3p. A shell may have gaps between its marks, so its centre is a mean and needn't be a level. Weight in a distant band can pull a mark far out, and the centre too.", "The shares of the highest filled and the lowest empty state are means over any states that are degenerate with them. Those within 0.3 eV can differ, since a flatter band nearby can outweigh that state.", "The rest of the states lies in shells that aren't named, such as most elements' outer s, or in no orbital, as between the atoms. Most metals' empty p shells aren't projected on, so their neighbours' counts and shares take in part of that weight.", "The empty d shell of Cs isn't projected on, so the other atoms' shares take in part of that weight.", "The d shell of Ac is wide enough to take in part of the neighbours' states, so its weight in the filled states can be too high.", "The f shell of Ac is empty in the free atom, so its count is mixed in from other states, and its weight in the filled states depends much on the projection.", "r²SCAN puts the empty f levels of Ac too low, so their share of the lowest empty states can be too high.", "These states are calculated without spin–orbit coupling, which would split Bi 6p and Cs 5p.", "The remaining notes are on the crystal's structure and ground state.", "Without spin–orbit coupling, the gap in r²SCAN+rVV10 of a compound of Pb, Bi or Po can be far wider than the real one, as it is in PbTe and Bi₂Te₃.", "With spin–orbit coupling a gap in r²SCAN+rVV10 is usually too narrow, so it needn't be nearer the real one than the gap without."], "structure": {"cell": {"a": 7.442, "b": 4.314, "c": 8.434, "beta": 107.17}, "sites": [["Cs", "1a", 0, 0, 0], ["Cs", "1e", 0.5, 0.5, 0], ["Bi", "1f", 0, 0.5, 0.5], ["Ac", "1g", 0.5, 0, 0.5], ["S", "2m", 0.2208, 0, 0.6919], ["S", "2n", 0.2575, 0.5, 0.3049]], "relaxed_in": "r²SCAN+rVV10", "starting_structure": "a calculated one from the Alexandria database"}, "values": {"filled_shells": {"Cs 5p": {"electrons_per_atom": 5.9, "centre_eV": -7.94, "lower_mark_eV": -8.4, "upper_mark_eV": -7.6}, "Bi 6s": {"electrons_per_atom": 2.0, "centre_eV": -9.44, "lower_mark_eV": -12.3, "upper_mark_eV": -2.6}, "Bi 6p": {"electrons_per_atom": 2.1, "centre_eV": null, "lower_mark_eV": null, "upper_mark_eV": -2.1}, "Ac 6d": {"electrons_per_atom": 1.8, "centre_eV": null, "lower_mark_eV": null, "upper_mark_eV": -0.7}, "Ac 5f": {"electrons_per_atom": 0.5, "centre_eV": -2.63, "lower_mark_eV": -10.7, "upper_mark_eV": -0.4}, "S 3p": {"electrons_per_atom": 4.9, "centre_eV": -1.3, "lower_mark_eV": -3.1, "upper_mark_eV": -0.5}}, "shares_within_0.3_eV_of_the_valence_band_top_percent": {"S 3p": 78, "Bi 6s": 12, "Ac 6d": 5, "Ac 5f": 3, "the rest": 3}, "shares_within_0.3_eV_of_the_conduction_band_bottom_percent": {"Bi 6p": 60, "S 3p": 17, "Ac 5f": 3, "Ac 6d": 1, "the rest": 19}, "shares_of_the_highest_filled_state_percent": {"S 3p": 80, "Bi 6s": 13, "Ac 5f": 4, "the rest": 3}, "shares_of_the_lowest_empty_state_percent": {"Bi 6p": 60, "S 3p": 15, "Ac 5f": 5, "the rest": 20}}, "ground_state": {"method": "r²SCAN+rVV10", "program": "our DFT code", "energy_above_hull_meV_per_atom": 8, "magnetic_order": "none"}, "notes_on_the_results": {"notes": ["Part of Bi 6p lies far down, among the s bands, which pull its lower mark down to −10.3 eV, and can pull its centre too, which comes out at −3.39 eV, so neither is given as a value.", "Part of Ac 6d lies far down, among the s bands, which pull its lower mark down to −11.5 eV, and can pull its centre too, which comes out at −3.52 eV, so neither is given as a value.", "The highest energy at which Cs 5p holds most of the states is −7.45 eV, and the next band begins 3.95 eV above that."]}, "run_times": {"this_property": ["Our DFT code, r²SCAN+rVV10 single point with density of states (8 atoms, 72 k-points, 728-point k-mesh for the density of states): 29 s on 16 vCPUs (Intel Xeon)."]}}